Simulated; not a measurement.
{"formula": "BiMg2HfO6", "space_group": "R3", "property": "dielectric response", "method": {"name": "PBEsol perturbation theory, at 0 K", "program": "dft", "known_error": "In our tests of PBEsol on magnetic insulators, nearly all with a U, the electronic permittivity was typically 17% above the measured one (17 crystals, whose mean errors ran from 5 to 40%), and the static one typically 15% off, mostly too high, and at worst by about 43% (19, many measured at room temperature)."}, "notes": ["The values leave out spin–orbit coupling.", "The remaining notes are on the crystal's structure and ground state.", "r²SCAN can choose the wrong magnetic order, or give one to a crystal that really has none."], "caution": "The crystal's structure or ground state is in some doubt; see the notes after the results.", "structure": {"cell": {"a": 5.375, "c": 14.338}, "sites": [["Bi", "3a", 0, 0, 0], ["Mg", "3a", 0, 0, 0.2128], ["Mg", "3a", 0, 0, 0.7166], ["Hf", "3a", 0, 0, 0.5047], ["O", "9b", -0.0009, 0.6914, 0.1132], ["O", "9b", 0.0615, 0.365, 0.2766]], "relaxed_in": "r²SCAN", "starting_structure": "a calculated one from the Alexandria database"}, "values": {"static_permittivity": null, "electronic_permittivity": null, "ionic_permittivity": null, "refractive_index": null, "principal_refractive_indices": null, "birefringence": null, "reflectance_below_the_gap": null, "electronic_polarisability_Å3_per_formula_unit": null, "static_permittivity_tensor": null, "electronic_permittivity_tensor": null, "born_charges_e": null, "infrared_active_frequencies_cm-1": null, "permittivity_that_each_adds": null, "other_optical_frequencies_cm-1": null, "highest_polar_longitudinal_frequency_cm-1": null}, "ground_state": {"method": "r²SCAN", "program": "dft", "energy_above_hull_meV_per_atom": 77, "magnetic_order": "ferromagnetic", "kind_of_order_is_decided_in_this_method": false}, "notes_on_the_results": {"notes": ["No permittivity is given. In r²SCAN the gap is under 0.3 eV, so the crystal was relaxed again in PBEsol. These results are for that crystal, and the structure that is given is the one from which it began. The new cell is the same size. In PBEsol the crystal has no gap, so it screens a steady field completely.", "The remaining notes are on the crystal's structure and ground state.", "The magnetic order is undecided, since the lowest states are too close to rank with confidence.", "The gap depends on the order: in r²SCAN and on the same k-points, another state, with opposed spins and no net moment, has a gap that is 0.28 eV wider.", "In r²SCAN, a gap as narrow as this crystal's is often half the real one, or less.", "By the formula's charges, its Bi has a partly filled s shell, so in the real crystal those ions may split into two valences, and have no moments. In our tests the lowest forms of BaBiO₃, SrBiO₃ and BiO₂ had two Bi sites and no moments."]}, "run_times": {"this_property": ["PBEsol single point (10 atoms, 98 k-points, spin-polarised): 16 s on 4 vCPUs (Intel Xeon).", "PBEsol single point (10 atoms, 9×9×9 k-mesh, spin-polarised): 6 s on 16 vCPUs (AMD EPYC).", "PBEsol relaxation (10 atoms, 7×7×7 k-mesh, spin-polarised, 5 steps): 12 s on 16 vCPUs (Intel Xeon).", "PBEsol single point with band energies, 4 runs (10 atoms, 9×9×9 k-mesh, spin-polarised): from 15 s (bands at 11 k-points) to 2.0 min (bands at 1,171 k-points) on 16 vCPUs (Intel Xeon), summing to 3.0 min.", "Together these used 54 vCPU-minutes."]}}